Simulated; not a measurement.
{"formula": "Ca2SnO4", "space_group": "Pccn", "property": "band gap", "method": {"name": "HSE06, without phonons or spin–orbit coupling, but for the values that name the coupling", "program": "dft", "known_error": "In our tests on crystals other than halides to which it gave 4 to 6 eV, HSE06 missed 14 measured band gaps by 0.4 eV on average, nearly always too narrow, and 28 edges of absorption by as much, either way."}, "notes": ["HSE06's band edges were sought on its k-mesh, at points where the ground state's bands lie at or near their edges, and where its own levels pointed to a narrower gap. So a place that symmetry doesn't fix is usually taken from those bands, and is only rough.", "The change that spin–orbit coupling makes to the gap is from HSE06 made self-consistent with it.", "Coordinates of k are in the reciprocal axes of the conventional cell."], "values": {"band_gap_eV": 4.77, "gap_type": "indirect", "valence_top_at": "near k = (0, 0.31, 0)", "conduction_bottom_at": "Γ", "least_direct_gap_eV": 4.8, "least_direct_gap_at": "Γ", "band_gap_with_spin_orbit_eV": 4.77, "gap_type_with_spin_orbit": "indirect, but nearly direct", "least_direct_gap_with_spin_orbit_eV": 4.8}, "measured": ["Measured on Ca2SnO4 (Pbam): band gap 5.05 eV."], "structure": {"cell": {"a": 5.702, "b": 5.728, "c": 11.631}, "sites": [["Ca", "8e", 0.0282, 0.0189, 0.3499], ["Sn", "4a", 0, 0, 0], ["O", "4c", 0.25, 0.25, 0.0458], ["O", "4d", 0.25, 0.75, 0.4855], ["O", "8e", 0.0504, 0.0766, 0.8307]], "relaxed_in": "r²SCAN", "starting_structure": "a guess, made by putting other elements into another crystal's structure, and relaxing or resizing it with learned potentials"}, "ground_state": {"method": "r²SCAN", "program": "dft", "energy_above_hull_meV_per_atom": 74, "band_gap_eV": 3.8, "band_gap_with_spin_orbit_eV": 3.8, "magnetic_order": "none"}, "notes_on_the_results": {"notes": ["The remaining notes are on the crystal's structure and ground state.", "The crystal lies 74 meV per atom above another structure of this formula, a measured one (COD 1529022) in space group Pbam."]}, "run_times": {"this_property": ["HSE06 single point with band energies, 2 runs (28 atoms): 10 s (8 k-points, bands at 1 k-point) and 26 s (18 k-points, bands at 9 k-points) on 16 vCPUs (AMD EPYC).", "HSE06+SOC single point with band energies (28 atoms, 8 k-points, bands at 1 k-point): 53 s on 32 vCPUs (AMD EPYC).", "Together these used 38 vCPU-minutes."]}}